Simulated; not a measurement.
{"formula": "NaP2Po", "space_group": "P2_1/m", "property": "electric field gradients and quadrupole couplings", "method": {"name": "r²SCAN+rVV10", "program": "dft", "known_error": "In our tests on 74 crystals, 83 quadrupole couplings of various elements lay typically 10% from the measured ones, and within 25% four times in five, though small ones can be far off."}, "notes": ["The gradients are for atoms at rest. Vzz is the tensor's principal value of largest size. A coupling is the size of eQVzz/h, for the isotope's tabulated quadrupole moment Q (Stone, IAEA, INDC(NDS)-0833, 2021). A site's number counts its element's sites in the structure's order.", "Spin–orbit coupling is left out, which can move the gradients at and beside Po. In our tests it moved some heavy elements' by next to nothing, and Bi's in Bi₂Se₃ by over half.", "We haven't compared a gradient at Po1 and Po2 with measurement, so the known error doesn't cover it.", "The remaining notes are on the crystal's structure and ground state.", "Nearly all the compounds of Po from which the hull is built are copies of like elements' compounds, so a missing competing phase is likelier than usual.", "Without spin–orbit coupling, the gap in r²SCAN+rVV10 of a compound of Pb, Bi or Po can be far wider than the real one, as it is in PbTe and Bi₂Te₃.", "With spin–orbit coupling a gap in r²SCAN+rVV10 is usually too narrow, so it needn't be nearer the real one than the gap without."], "values": {"sites": {"Na1": {"Vzz_1e21_V_per_m2": 0.58, "asymmetry": 0.65, "Vzz_axis": "at 84° to its shortest bond (to P)", "isotope": "23Na", "quadrupole_coupling_size_MHz": 1.47, "highest_NQR_line_MHz": 0.785}, "Na2": {"Vzz_1e21_V_per_m2": 0.54, "asymmetry": 0.18, "Vzz_axis": "at 37° to its shortest bond (to P)", "isotope": "23Na", "quadrupole_coupling_size_MHz": 1.37, "highest_NQR_line_MHz": 0.689}, "P1": {"Vzz_1e21_V_per_m2": -8.23, "asymmetry": 0.06}, "P2": {"Vzz_1e21_V_per_m2": -7.42, "asymmetry": 0.44}, "P3": {"Vzz_1e21_V_per_m2": -7.24, "asymmetry": 0.2}, "Po1": {"Vzz_1e21_V_per_m2": 199, "asymmetry": 0.03}, "Po2": {"Vzz_1e21_V_per_m2": 158, "asymmetry": 0.34}}}, "structure": {"cell": {"a": 6.403, "b": 6.522, "c": 10.005, "beta": 93.08}, "sites": [["Na", "2e", 0.037, 0.25, 0.1199], ["Na", "2e", 0.2493, 0.25, 0.5015], ["P", "2e", 0.4614, 0.25, 0.7856], ["P", "2e", 0.4947, 0.25, 0.2022], ["P", "4f", 0.3747, -0.0019, 0.9189], ["Po", "2e", 0.7337, 0.25, 0.4323], ["Po", "2e", 0.8656, 0.25, 0.7658]], "relaxed_in": "r²SCAN+rVV10", "starting_structure": "a guess, made by putting other elements into another crystal's structure, with its cell estimated from like compounds, by learned potentials and a fit to DFT's volumes"}, "ground_state": {"method": "r²SCAN+rVV10", "program": "dft", "energy_above_hull_meV_per_atom": 21, "magnetic_order": "none"}, "run_times": {"this_property": ["r²SCAN+rVV10 single point with electric field gradients (16 atoms, 90 k-points): 6 s on 16 vCPUs (AMD EPYC)."]}}